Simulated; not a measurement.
{"formula": "AuCd3", "space_group": "P6_3cm", "property": "Mössbauer parameters", "of": {"nucleus": "197Au"}, "method": {"name": "r²SCAN", "program": "dft", "known_error": "Those of linear gold(I) were 11 to 38% too small, and those of square-planar gold(III) up to 1.9 mm/s off, most of all where the measured one is near zero."}, "notes": ["Spin–orbit coupling is left out, which can move the gradients at and beside Au. In our tests it moved some heavy elements' by next to nothing, and Bi's in Bi₂Se₃ by over half.", "The line was fitted to shifts from −1.47 to +2.45 mm/s, so one outside that range may be further off."], "caution": "The crystal's structure or ground state is in some doubt; see the notes after the results.", "structure": {"cell": {"a": 8.227, "c": 8.53}, "sites": [["Au", "6c", 0.3298, 0, 0], ["Cd", "2a", 0, 0, 0.0738], ["Cd", "4b", "1/3", "2/3", 0.4599], ["Cd", "6c", 0.298, 0, 0.3291], ["Cd", "6c", 0.364, 0, 0.6711]], "relaxed_in": "r²SCAN", "starting_structure": "a measured one from the Crystallography Open Database"}, "values": {"sites": {"Au": {"isomer_shift_mm_per_s": null, "quadrupole_splitting_mm_per_s": -0.78, "Vzz_1e21_V_per_m2": -7.37, "asymmetry": 0.06, "Vzz_axis": "towards a neighbouring Cd"}}}, "ground_state": {"method": "r²SCAN", "program": "dft", "energy_above_hull_meV_per_atom": 0, "magnetic_order": "none"}, "notes_on_the_results": {"notes": ["The parameters are for atoms at rest. Velocities are for the γ ray of 77.3 keV. The splitting has the sign of eQVzz, for the ground level's tabulated quadrupole moment Q of +547 mb (Stone, IAEA, INDC(NDS)-0833, 2021).", "At Au the isomer shift comes out as +2.56 mm/s.", "At Au, a coarser mesh of k-points changes the quadrupole splitting by 0.19 mm/s.", "By Löwdin's projections in the DFT code, Au's d orbitals hold 9.81 electrons, and dxy + dx²−y² − (dxz + dyz)/2 − dz² is 0.00, with z along the axis of Vzz. These counts move charge from anions to cations, so they compare only between sites with like neighbours, and to about 0.03 electron. A positive imbalance makes Vzz more positive, but uneven p orbitals, which aren't counted, often outweigh it.", "The isomer shift is against a source in Pt, from the density at the nucleus by a straight line that is fitted to the measured shifts of 12 sites. It misses those by nearly a fifth of their range, so the shift isn't given as a value.", "The remaining notes are on the crystal's structure and ground state.", "Learned potentials relaxed some other structures of this formula and put them higher, and DFT didn't calculate them, so one may still be lower."]}, "run_times": {"this_property": ["r²SCAN single point with electric field gradients (24 atoms, 8×8×8 k-mesh): 3.4 min on 4 vCPUs (Intel Xeon).", "r²SCAN single point with electric field gradients on a coarser k-mesh as a check (24 atoms, 6×6×6 k-mesh): 4.4 min on 4 vCPUs (Intel Xeon).", "r²SCAN single point (24 atoms, 6×6×6 k-mesh): 33 s on 16 vCPUs (AMD EPYC).", "Together these used 40 vCPU-minutes."]}}